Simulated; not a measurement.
{"formula": "SrPb2NpO6", "space_group": "R3", "property": "electric field gradients and quadrupole couplings", "method": {"name": "r²SCAN+U (U = 1 eV on Np)", "program": "dft", "known_error": "In our tests on 74 crystals, none a known magnet or with a U, 83 quadrupole couplings lay typically 10% from the measured ones, but small ones can be far off, and in four salts with nearly degenerate d orbitals Fe's Mössbauer splittings were mostly 1.6 to 3 times too large."}, "notes": ["The gradients are for atoms at rest. Vzz is the tensor's principal value of largest size. A coupling is the size of eQVzz/h, for the isotope's tabulated quadrupole moment Q (Stone, IAEA, INDC(NDS)-0833, 2021). A site's number counts its element's sites in the structure's order.", "Spin–orbit coupling is left out, which can move the gradients at and beside Pb and Np. In our tests it moved some heavy elements' by next to nothing, and Bi's in Bi₂Se₃ by over half.", "We haven't compared a gradient at Pb1 and Pb2 with measurement, so the known error doesn't cover it.", "The gradients are those of the magnetic state, whose order, uneven filling of the orbitals or slight distortion can give a site a gradient or an asymmetry that the structure's symmetry forbids. Where it makes a site's atoms differ, the largest is given. An NQR line leaves out the hyperfine field of that order, which would split it.", "The remaining notes are on the crystal's structure and ground state.", "The ground state's moments on neptunium are the spins alone, without the orbital moments that spin–orbit coupling brings. The real moments on neptunium, and their order, may be quite different, or they may vanish.", "With spin–orbit coupling a gap in r²SCAN+U is usually too narrow, so it needn't be nearer the real one than the gap without.", "r²SCAN+U can choose the wrong magnetic order, or give one to a crystal that really has none."], "caution": "The crystal's structure or ground state is in some doubt; see the notes after the results.", "structure": {"cell": {"a": 6.158, "c": 15.259}, "sites": [["Sr", "3a", 0, 0, 0], ["Pb", "3a", 0, 0, 0.2238], ["Pb", "3a", 0, 0, 0.7303], ["Np", "3a", 0, 0, 0.5101], ["O", "9b", 0.0342, 0.758, 0.5961], ["O", "9b", 0.0777, 0.3468, 0.108]], "relaxed_in": "r²SCAN+U (U = 1 eV on Np)", "starting_structure": "a calculated one from the Alexandria database"}, "values": {"sites": {"Sr": {"Vzz_1e21_V_per_m2": 3.48, "asymmetry": 0.0, "isotope": "87Sr", "quadrupole_coupling_size_MHz": 25.7, "highest_NQR_line_MHz": 4.28}, "Pb1": {"Vzz_1e21_V_per_m2": 5.61, "asymmetry": 0.0}, "Pb2": {"Vzz_1e21_V_per_m2": 0.47, "asymmetry": 0.0}, "Np": {"Vzz_1e21_V_per_m2": null}, "O1": {"Vzz_1e21_V_per_m2": -2.55, "asymmetry": 0.2, "Vzz_axis": "at 69° to its shortest bond (to Np)", "isotope": "17O", "quadrupole_coupling_size_MHz": 1.58, "highest_NQR_line_MHz": 0.469}, "O2": {"Vzz_1e21_V_per_m2": -2.3, "asymmetry": 0.41, "Vzz_axis": "at 71° to its shortest bond (to Np)", "isotope": "17O", "quadrupole_coupling_size_MHz": 1.42, "highest_NQR_line_MHz": 0.414}}}, "ground_state": {"method": "r²SCAN+U", "program": "dft", "energy_above_hull_meV_per_atom": 84, "magnetic_order": "ferromagnetic", "kind_of_order_is_decided_in_this_method": false}, "notes_on_the_results": {"notes": ["In 10²¹ V/m², Vzz comes out as +11.9 (asymmetry 0.00) at Np. That isn't given as a value, since the f shell may be partly filled, and this calculation can't be relied on for which of its orbitals are filled.", "By Löwdin's projections, O1's p orbital along the axis of Vzz holds 1.66 electrons, and the two across it 1.58 each on average; O2's p orbital along the axis of Vzz holds 1.66 electrons, and the two across it 1.58 each on average. These counts move charge from anions to cations, so they compare only between sites with like neighbours, and to about 0.03 electron. In our tests an imbalance of under 0.2 electron followed the gradient poorly.", "The remaining notes are on the crystal's structure and ground state.", "The magnetic order is undecided, since the lowest states are too close to rank with confidence.", "The electrons with a U may settle in several states, and this is the lowest that a search found in this cell."]}, "run_times": {"this_property": ["r²SCAN+U single point with electric field gradients (10 atoms, 6×6×6 k-mesh, spin-polarised): 75 s on 4 vCPUs (Intel Xeon).", "r²SCAN+U single point (10 atoms, 6×6×6 k-mesh, spin-polarised): 98 s on 4 vCPUs (Intel Xeon).", "Together these used 12 vCPU-minutes."]}}